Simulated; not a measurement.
{"formula": "Zr3TiAl8", "space_group": "R3m", "property": "relaxed structure and formation energy", "method": {"name": "r²SCAN", "program": "dft", "known_error": "On alloys and other crystals with few anions or none in our tests, it missed measured formation enthalpies by 0.05 eV per atom and volumes by 1.5% on average. Its competing phases and elements may have used any of our builds. Put on one zero, their energies agreed within 0.13 meV per atom in nine of ten, but about one magnetic run in fifty ended in another state."}, "notes": ["A learned potential took the relaxation's first steps, and DFT finished it. No distortion of lower symmetry was looked for, except any that an order of spins or orbitals brings, so the crystal may be unstable against one.", "The hull is built from a list of measured and predicted phases of these elements, in the same method. Most of those were relaxed by a learned potential and then loosely by DFT, which in a few left the potential's cell as it was.", "In our tests the cohesive energies of 22 transition metals missed by 0.4 eV per atom on average, and a compound carries its elements' errors in proportion.", "A label such as Zr1 counts that element's sites, in the structure's order.", "The formation energy is relative to ω-Zr (lower in r²SCAN than its usual form), ω-Ti (lower in r²SCAN than its usual form) and fcc Al.", "Our list of phases has no other structure of this formula, so none was compared."], "caution": "Some of these results are doubtful; see the notes after them.", "values": {"formation_energy_eV_per_atom": -0.544, "energy_above_hull_meV_per_atom": 28, "cohesive_energy_eV_per_atom": 4.75, "band_gap_eV": 0.0, "states_at_fermi_level_per_eV_per_atom": 0.21, "unenhanced_sommerfeld_coefficient_mJ_per_K2_per_mol_of_atoms": 0.49, "density_g_per_cm3": 4.33, "volume_Å3_per_atom": 17.18, "magnetic_order": "none", "dimensions_of_bonding": 3, "is_polar": true, "nearest_neighbours_Å": {"Al–Al": 2.61, "Zr–Al": 3.05, "Ti–Al": 3.07}, "neighbours": {"Zr1": "12 Al (3 at 3.05, 3 at 3.08 and 6 at 3.09 Å), 3 Ti at 3.22 Å and 1 Zr at 3.25 Å", "Zr2": "12 Al (3 at 3.09 and 9 at 3.10 Å) and 4 Zr (3 at 3.23 and 1 at 3.25 Å)", "Zr3": "12 Al (6 at 3.08, 3 at 3.09 and 3 at 3.13 Å), 1 Ti at 3.18 Å and 3 Zr at 3.23 Å", "Ti": "12 Al (9 at 3.07 and 3 at 3.09 Å) and 4 Zr (1 at 3.18 and 3 at 3.22 Å)", "Al1": "6 Al (3 at 2.61 and 3 at 2.62 Å), 3 Zr at 3.08 Å and 3 Ti at 3.09 Å [icosahedron]", "Al2": "6 Al (3 at 2.64 and 3 at 2.65 Å) and 6 Zr at 3.09 Å [icosahedron]", "Al3": "6 Al (1 at 2.61, 4 at 2.63 and 1 at 2.64 Å), 4 Zr (1 at 3.05, 2 at 3.08 and 1 at 3.10 Å) and 2 Ti at 3.07 Å [icosahedron]", "Al4": "6 Al at 2.62 to 2.65 Å, 1 Ti at 3.07 Å and 5 Zr (2 at 3.09, 2 at 3.10 and 1 at 3.13 Å) [icosahedron]"}, "lowest_mixture_of_other_formulas": [{"formula": "ZrAl2", "space_group": "P6_3/mmc", "share_of_atoms": 0.75, "formation_energy_eV_per_atom": -0.607, "structure_is_from": "the Materials Project"}, {"formula": "TiAl2", "space_group": "I4_1/amd", "share_of_atoms": 0.25, "formation_energy_eV_per_atom": -0.471, "structure_is_from": "the Materials Project"}], "energy_above_that_mixture_meV_per_atom": 28}, "structure": {"cell": {"a": 5.263, "c": 25.773}, "sites": [["Zr", "3a", 0, 0, 0], ["Zr", "3a", 0, 0, 0.1262], ["Zr", "3a", 0, 0, 0.5021], ["Ti", "3a", 0, 0, 0.6257], ["Al", "3a", 0, 0, 0.3132], ["Al", "3a", 0, 0, 0.8136], ["Al", "9b", 0.1665, 0.8335, 0.8974], ["Al", "9b", 0.167, 0.833, 0.3961]], "relaxed_in": "r²SCAN", "before_relaxation": {"source": "a calculated one from the Alexandria database", "space_group": "R3m", "cell": {"a": 5.284, "c": 25.855}, "sites": [["Zr", "3a", 0, 0, 0], ["Zr", "3a", 0, 0, 0.1262], ["Zr", "3a", 0, 0, 0.5021], ["Ti", "3a", 0, 0, 0.6257], ["Al", "3a", 0, 0, 0.3132], ["Al", "3a", 0, 0, 0.8136], ["Al", "9b", 0.1665, 0.8335, 0.8974], ["Al", "9b", 0.167, 0.833, 0.3961]]}}, "notes_on_the_results": {"notes": ["The states at the Fermi level are averaged over about 0.1 eV. Its bands overlap so little that this average may be what gives it most of them, so they and the Sommerfeld coefficient are only rough.", "The relaxed crystal is itself among the listed phases, one from Alexandria.", "No lower state came from starting with parallel or opposed spins.", "It has no gap, as the valence and conduction bands overlap, by at least 0.14 eV."]}, "run_times": {"relaxation_and_ground_state": ["The learned potential PET-MAD, first guess at the structure, which DFT may not use (12 atoms): 12 s on 4 vCPUs (AMD EPYC).", "r²SCAN single point, 10 runs: from 8 s (12 atoms, 49 k-points, spin-polarised) to 28 s (24 atoms, 49 k-points, spin-polarised, light settings) on 4 vCPUs (AMD EPYC), summing to 2.1 min.", "r²SCAN single point, 2 runs (24 atoms, spin-polarised, light settings): 9 s (32 k-points) and 18 s (64 k-points) on 16 vCPUs (AMD EPYC).", "r²SCAN relaxation (12 atoms, 108 k-points, 5 steps): 10 s on 4 vCPUs (AMD EPYC).", "r²SCAN single point with band energies, 3 runs (12 atoms, 256 k-points): from 9 s (bands at 152 k-points) to 14 s (bands at 397 k-points) on 16 vCPUs (AMD EPYC), summing to 32 s.", "r²SCAN single point with band energies (12 atoms, 256 k-points, bands at 22 k-points): 17 s on 4 vCPUs (AMD EPYC).", "Together these used 27 vCPU-minutes."]}}